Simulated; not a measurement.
{"formula": "BaCuO2", "space_group": "Cmcm", "property": "band gap", "method": {"name": "HSE06, without phonons or spin–orbit coupling", "program": "dft", "known_error": "In our tests on nine magnetic oxides of copper, HSE06's gap was always wider than the measured one, by 1.4 eV on average."}, "notes": ["Whether the gap is direct is judged in the zone of the magnetic cell, which is twice as large as the crystal's primitive cell and folds its bands.", "Excitations within a partly filled d shell can absorb light far below this gap.", "The remaining notes are on the crystal's structure and ground state.", "r²SCAN can choose the wrong magnetic order, or give one to a crystal that really has none."], "caution": "The crystal's structure or ground state is in some doubt; see the notes after the results.", "values": {"band_gap_eV": 3.09, "gap_type": "indirect, but nearly direct", "least_direct_gap_eV": 3.11, "sizes_of_the_largest_moments_within_atomic_spheres_μB": {"Cu": 0.64, "O": 0.19}}, "structure": {"cell": {"a": 5.884, "b": 9.267, "c": 4.752}, "sites": [["Ba", "4c", 0, 0.3487, 0.25], ["Cu", "4a", 0, 0, 0], ["O", "8g", 0.2247, 0.0891, 0.25]], "relaxed_in": "r²SCAN", "starting_structure": "a calculated one from the Alexandria database"}, "ground_state": {"method": "r²SCAN", "program": "dft", "energy_above_hull_meV_per_atom": 21, "band_gap_eV": 1.18, "magnetic_order": "antiferromagnetic"}, "notes_on_the_results": {"notes": ["The remaining notes are on the crystal's structure and ground state.", "The crystal lies 21 meV per atom above another structure of this formula, one from the Materials Project in space group Cmcm too but with its atoms arranged differently."]}, "run_times": {"this_property": ["HSE06 single point with band energies (16 atoms, 32 k-points, bands at 3 k-points, spin-polarised): 4.7 min on 16 vCPUs (AMD EPYC)."]}}